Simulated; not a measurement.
{"formula": "YCu2Au4Al", "space_group": "R-3m", "property": "electric field gradients and quadrupole couplings", "method": {"name": "r²SCAN", "program": "dft", "known_error": "These runs use's own PAW data, which differ from the ground state's."}, "notes": ["The gradients are for atoms at rest. Vzz is the tensor's principal value of largest size. A coupling is the size of eQVzz/h, for the isotope's tabulated quadrupole moment Q (Stone, IAEA, INDC(NDS)-0833, 2021). A site's number counts its element's sites in the structure's order.", "Spin–orbit coupling is left out, which can move the gradients at and beside Au. In our tests it moved some heavy elements' by next to nothing, and Bi's in Bi₂Se₃ by over half."], "caution": "Some of these results are doubtful; see the notes after them.", "structure": {"cell": {"a": 4.392, "c": 25.011}, "sites": [["Y", "3a", 0, 0, 0], ["Cu", "6c", 0, 0, 0.242], ["Au", "6c", 0, 0, 0.1306], ["Au", "6c", 0, 0, 0.3964], ["Al", "3b", 0, 0, 0.5]], "relaxed_in": "r²SCAN", "starting_structure": "a calculated one from the Alexandria database"}, "values": {"sites": {"Y": {"Vzz_1e21_V_per_m2": -0.42, "asymmetry": 0.0}, "Cu": {"Vzz_1e21_V_per_m2": 2.1, "asymmetry": 0.0, "isotope": "63Cu", "quadrupole_coupling_size_MHz": 11.2, "highest_NQR_line_MHz": 5.6}, "Au1": {"Vzz_1e21_V_per_m2": 4.12, "asymmetry": 0.0, "Vzz_axis": "along c (towards a neighbouring Cu)", "isotope": "197Au", "quadrupole_coupling_size_MHz": 54.5, "highest_NQR_line_MHz": 27.2}, "Au2": {"Vzz_1e21_V_per_m2": 9.36, "asymmetry": 0.0, "Vzz_axis": "along c (towards a neighbouring Al)", "isotope": "197Au", "quadrupole_coupling_size_MHz": 124, "highest_NQR_line_MHz": 61.9}, "Al": {"Vzz_1e21_V_per_m2": 0.34, "asymmetry": 0.0, "isotope": "27Al", "quadrupole_coupling_size_MHz": 1.19, "highest_NQR_line_MHz": 0.358}}}, "ground_state": {"method": "r²SCAN", "program": "dft", "energy_above_hull_meV_per_atom": 104, "magnetic_order": "none"}, "notes_on_the_results": {"notes": ["At Au1, a coarser mesh of k-points changes the gradient by 17%.", "At Au2, a coarser mesh of k-points changes the gradient by 6%.", "By Löwdin's projections in the DFT code, Au1's d orbitals hold 9.68 electrons, and dxy + dx²−y² − (dxz + dyz)/2 − dz² is −0.03, with z along the axis of Vzz; Au2's d orbitals hold 9.64 electrons, and dxy + dx²−y² − (dxz + dyz)/2 − dz² is +0.03, with z along the axis of Vzz. These counts move charge from anions to cations, so they compare only between sites with like neighbours, and to about 0.03 electron. A positive imbalance makes Vzz more positive, but uneven p orbitals, which aren't counted, often outweigh it.", "The gradient at Au1 and Au2 is less sure than the known error says. Those of linear gold(I) were 11 to 38% too small, and those of square-planar gold(III) up to 1.9 mm/s off, most of all where the measured one is near zero.", "At Y, Cu and Al, a coarser mesh of k-points may change the gradient by up to a quarter, or by 0.04 × 10²¹ V/m² where it is small."]}, "run_times": {"this_property": ["r²SCAN single point with electric field gradients (8 atoms, 3,200 k-points): 64 s on 4 vCPUs (Intel Xeon).", "r²SCAN single point with electric field gradients on a coarser k-mesh as a check (8 atoms, 1,350 k-points): 63 s on 4 vCPUs (Intel Xeon).", "r²SCAN single point (8 atoms, 722 k-points): 32 s on 4 vCPUs (Intel Xeon).", "Together these used 11 vCPU-minutes."]}}